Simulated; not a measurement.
{"molecule": "Ta(NtBu)(NH2)2", "what": "The cross section and rate for the ionisation of diamido(tert-butylimido)tantalum by electrons, with its polarisability, in the gas", "formula": "C4H13N3Ta", "ligands": {"NtBu": "tert-butylimido", "NH2": "amido"}, "about": "Each species is calculated as one molecule in vacuum, in its lowest form found. Molecules are chosen to fill series, and some have never been made.", "series": ["The ions of Ta(NtBu)X2, in the gas", "The ions of Ta(NtBu)(NH2)ₙ, in the gas"], "method": {"structure": "The lowest form found of the neutral, a doublet, from starts that the learned potential OrbMol-v2 proposed. It was relaxed in ωB97X-D3(BJ), in PySCF.", "cross_section": "The binary-encounter-Bethe (BEB) model of Kim and Rudd (Phys. Rev. A 50, 3954), a formula with no fitted constant, on the binding and kinetic energies of Hartree–Fock orbitals from PySCF 2.15.1. Those are in def2-TZVP. The level with the largest share (100%) of the orbital that ωB97X-D3(BJ)'s ion lacks is moved to ωB97M-V's vertical ionisation energy, as is any that lies above that, and the others keep Hartree–Fock's energies, which are often too deep. The rates depend strongly on those levels, so they're rougher than the peak. It's the total over all the ions that a collision gives, but leaves out excitation followed by autoionisation. Orbitals of like energies are listed together. Atoms beyond Ne have that basis uncontracted, and SBKJC core potentials, after Huo and Kim (Chem. Phys. Lett. 319, 576). Ionisation from those cores is left out.", "on_G₀W₀'s_levels": "The same sum, on ωB97X-D3(BJ)'s orbitals in that basis, with their binding energies from PySCF's G₀W₀ (density-fitted, by analytic continuation), and with no level moved. Each estimates a band of the photoelectron spectrum, without spin–orbit coupling, though beyond about 20 eV a real band often breaks up into satellites. Levels that DFT puts deeper than 40 eV only keep DFT's energies, and are marked so. A level's make-up is Löwdin's, in the free atoms' orbitals. Each spin has levels of its own, which only roughly stand for the ion's multiplets.", "dipole_and_polarisability": "ωB97M-V without its VV10 term, in PySCF, with all electrons in x2c-TZVPPall and diffuse functions. The polarisability is the electronic part alone, from the dipole in small static fields."}, "checks_against_measurements": ["On 1 measured peak cross section of a transition metal's compound, BEB on Hartree–Fock's levels is off by 0.30 Å² (2.0%), but that is too few to judge. BEB on G₀W₀'s levels is off by 9.7%.", "The rates, and the cross sections away from the peak, aren't checked.", "On 23 measured first photoelectron bands of transition metals' compounds (mostly closed shells), G₀W₀ is off by a mean of 0.25 eV (2.6%) and at most 0.7 eV, which passes the limit of 5% that was set beforehand. Their deeper levels aren't checked.", "On 16 measured polarisabilities (of hydrides, halides, three metallocenes and OsO4), ωB97M-V is off by a mean of 0.31 Å³ (3.6%), which passes the limit of 6% that was set beforehand, as do its trends. It had no case like this one, so this counts as unchecked."], "vertical_ionisation_energy_eV": {"ωB97M-V": 6.81, "PBE0-D3(BJ)": 6.8, "r²SCAN-D4": 6.84, "B2GP-PLYP-D3(BJ)": 6.69}, "Hartree–Fock_orbitals_[binding_eV,kinetic_eV,electrons]": [[8.2, 29.1, 1, "moved to the ionisation energy"], [9.2, 38.4, 2], [9.6, 42.0, 1], [9.9, 41.5, 1], [10.7, 36.3, 1], [11.1, 37.5, 2], [11.5, 38.4, 1], [12.6, 33.3, 4], [13.1, 40.9, 2], [13.5, 28.3, 2], [14.3, 33.1, 2], [14.4, 26.7, 2], [14.5, 37.7, 2], [15.5, 40.4, 2], [16.0, 26.7, 4], [16.4, 31.9, 2], [17.5, 34.7, 4], [19.3, 40.9, 2], [24.9, 34.7, 4], [25.9, 47.5, 2], [30.0, 50.1, 4], [30.7, 42.2, 2], [47.6, 47.7, 1], [49.1, 45.8, 3], [49.9, 45.6, 2], [87.8, 35.9, 2], [305.1, 435.9, 8], [422.4, 601.9, 6]], "BEB_cross_section_Å²": {"8 eV": 0.212, "10 eV": 0.706, "12 eV": 1.71, "15 eV": 4.0, "20 eV": 8.94, "30 eV": 16.0, "50 eV": 21.7, "70 eV": 22.9, "100 eV": 22.3, "200 eV": 17.7, "500 eV": 10.4, "1000 eV": 6.33}, "its_peak": {"eV": 74, "Å²": 23.0}, "BEB_rate_coefficient_for_Maxwellian_electrons_m³_per_s": {"kT = 2 eV": {"value": 1.1e-15, "with_the_methods'_highest_and_lowest_ionisation_energies": [1e-15, 1.1e-15]}, "kT = 3 eV": {"value": 6.3e-15, "with_the_methods'_highest_and_lowest_ionisation_energies": [6.3e-15, 6.5e-15]}, "kT = 5 eV": {"value": 3.5e-14, "with_the_methods'_highest_and_lowest_ionisation_energies": [3.5e-14, 3.5e-14]}, "kT = 10 eV": {"value": 1.7e-13, "with_the_methods'_highest_and_lowest_ionisation_energies": [1.7e-13, 1.7e-13]}}, "on_G₀W₀'s_levels": {"G₀W₀_levels_[binding_eV,kinetic_eV,electrons,make-up]": [[6.8, 28.3, 1, "66% Ta 5d, 32% Ta 6s"], [8.6, 42.1, 3, "67% N 2p"], [8.8, 40.2, 1, "66% N 2p"], [9.8, 38.9, 2, "82% N 2p"], [10.2, 38.2, 2, "80% N 2p, 20% Ta 5d"], [11.8, 34.0, 4, "64% C 2p, 26% H 1s"], [11.9, 42.1, 2, "39% C 2p, 30% N 2p"], [12.8, 29.1, 2, "57% C 2p, 42% H 1s"], [13.0, 42.9, 2, "58% N 2p"], [13.5, 28.5, 4, "54% C 2p, 33% H 1s"], [14.0, 41.4, 2, "64% N 2p"], [14.8, 27.4, 4, "66% C 2p, 25% H 1s"], [15.0, 32.8, 2, "44% C 2p, 21% N 2p"], [16.3, 35.4, 4, "63% N 2p, 30% H 1s"], [17.2, 41.7, 2, "30% C 2p, 22% H 1s"], [21.9, 35.5, 4, "48% C 2s, 33% H 1s"], [22.2, 48.1, 2, "34% N 2s, 22% C 2p"], [25.9, 50.9, 4, "61% N 2s, 30% H 1s"], [26.1, 42.2, 2, "48% C 2s, 22% N 2s"], [43.9, 46.6, 2, "98% Ta 5p", "DFT's"], [44.5, 45.8, 4, "96% Ta 5p", "DFT's"], [78.6, 36.4, 2, "96% Ta 5s", "DFT's"], [279.2, 435.5, 8, "99% C 1s", "DFT's"], [391.2, 601.4, 6, "100% N 1s", "DFT's"]], "BEB_cross_section_Å²": {"8 eV": 0.218, "10 eV": 1.02, "12 eV": 2.44, "15 eV": 5.57, "20 eV": 11.4, "30 eV": 19.3, "50 eV": 25.2, "70 eV": 26.3, "100 eV": 25.4, "200 eV": 19.9, "500 eV": 11.6, "1000 eV": 7.02}, "its_peak": {"eV": 70, "Å²": 26.3}, "BEB_rate_coefficient_for_Maxwellian_electrons_m³_per_s": {"kT = 2 eV": 1.4e-15, "kT = 3 eV": 8.6e-15, "kT = 5 eV": 4.5e-14, "kT = 10 eV": 2e-13}, "agreement": "Its first level, at 6.80 eV, is within 1% of ωB97M-V's vertical ionisation energy. Its peak is 15% above that on Hartree–Fock's levels, and its rate at kT = 3 eV is 35% above theirs."}, "in_ωB97M-V": {"dipole_moment_D": 2.12, "mean_polarisability_Å³": 18.9}, "atoms_in_ωB97X-D3(BJ)_Å": "Ta 0.000 0.000 0.000; C 3.714 1.145 -0.867; C 2.486 1.974 -0.463; C 2.771 2.729 0.844; C 2.135 2.970 -1.578; N 1.370 1.083 -0.265; H 3.512 0.593 -1.799; H 3.956 0.413 -0.081; H 4.592 1.792 -1.026; H 1.886 3.311 1.147; H 3.622 3.420 0.728; H 3.007 2.017 1.651; H 1.920 2.434 -2.515; H 2.967 3.671 -1.757; H 1.241 3.551 -1.302; N -0.724 0.016 1.871; H -0.368 0.585 2.627; H -1.498 -0.536 2.219; N -0.565 -1.040 -1.620; H -1.327 -1.705 -1.665; H -0.133 -0.983 -2.533", "run_times": ["ωB97X-D3(BJ) relaxations of a neutral species, with its vibrations, and its single points in four functionals and with spin–orbit coupling, and its ions at that structure, its Hartree–Fock orbitals and its dipole in small fields, in PySCF (21 atoms): 1,984 s on 8 vCPUs (AMD EPYC).", "ωB97X-D3(BJ) single points of a neutral and its cation, with the neutral's Hartree–Fock orbitals and G0W0 levels, in PySCF (21 atoms): 300 s on 8 vCPUs (AMD EPYC)."]}